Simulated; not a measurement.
{"formula": "YCu4In", "space_group": "F-43m", "property": "surface energy and work function", "of": {"face": "(1 0 0)", "termination": "half a plane of Y, with 2 Cu at 0.89 Å beneath it as cut"}, "method": {"name": "r²SCAN on a slab", "program": "dft", "known_error": "In our r²SCAN tests, work functions were 0.2 eV too low on average and up to 0.7 (37 faces of 16 crystals), and five elements' mean surface energies within 21% of measurement; compounds' are untested."}, "notes": ["The surface stress is rough: in our test on one face of a metal, it went from 0.8 to 1.9 N/m with the mesh and the thickness.", "The cut leaves half of one plane on each side, and a face that ends in a whole plane can have very different values.", "The cut breaks 23.3 Y–Cu (2.98 Å), 15.5 Cu–Cu (2.53 Å), 15.5 Cu–In (2.98 Å) and 7.8 Y–In (3.11 Å) bonds per nm², for the two new faces together.", "The slab is bare and stoichiometric. A learned potential (PET-OMat) chose its cut and starting positions, from which r²SCAN relaxed it. A reconstruction may have been missed, and no other thickness was tried."], "caution": "The crystal's structure or ground state is in some doubt; see the notes after the results.", "values": {"surface_energy_J_per_m2": 1.58, "work_function_eV": 3.03, "tensile_surface_stress_averaged_over_directions_N_per_m": 1.4, "outer_atoms_move_out_from_slab_middle_A": {"Y": -0.23}}, "structure": {"cell": {"a": 7.178}, "sites": [["Y", "4a", 0, 0, 0], ["Cu", "16e", 0.6246, 0.6246, 0.6246], ["In", "4c", 0.25, 0.25, 0.25]], "relaxed_in": "r²SCAN", "starting_structure": "a calculated one from the Materials Project", "slab": {"atoms": 48, "thickness_A": 14.4, "surface_cell": {"a": 7.18, "b": 7.18, "gamma": 90.0}}}, "ground_state": {"method": "r²SCAN", "program": "dft", "energy_above_hull_meV_per_atom": 0, "magnetic_order": "none"}, "notes_on_the_results": {"notes": ["Another cut of this face gives 1.62 J/m², as the mean of its two sides.", "The remaining notes are on the crystal's structure and ground state.", "The ground state's bands, in r²SCAN, touch or overlap only slightly, and that functional can close a real gap."]}, "run_times": {"this_property": ["The learned potential PET-OMat, first guess at the structure, which DFT may not use (6 atoms): 9 s on 4 vCPUs (Intel Xeon).", "The learned potential PET-OMat, screening and relaxations of candidate slabs, 4 runs (at most 112 atoms): from 37 s (1 face) to 1.9 min (7 faces) on 16 vCPUs, summing to 3.9 min.", "r²SCAN relaxation in a fixed cell, 6 runs (cell with vacuum): from 26 s (24 atoms, 64 k-points, 5 steps) to 89 s (30 atoms, 48 k-points, 5 steps) on 16 vCPUs (AMD EPYC), summing to 5.0 min.", "r²SCAN single point, 7 runs: from 29 s (24 atoms, 121 k-points, cell with vacuum) to 71 s (30 atoms, 88 k-points, cell with vacuum) on 16 vCPUs, summing to 5.6 min.", "r²SCAN single point, 3 runs (6 atoms): from 65 s (1,936 k-points) to 2.3 min (2,288 k-points) on 4 vCPUs (AMD EPYC), summing to 4.6 min.", "Together these used 4.2 vCPU-hours.", "These runs were for 6 cuts of its faces together."]}}